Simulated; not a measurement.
{"formula": "BaSrF4", "space_group": "I4_1/amd", "property": "lattice thermal conductivity", "of": {"temperature_K": 300}, "method": {"name": "the phonons' Boltzmann equation with three-phonon, four-phonon and isotope scattering, and wave-like tunnelling between branches, on forces from r²SCAN", "program": "The DFT code, phono3py 4.13 and FourPhonon 1.3, with our own scripts for the force constants", "known_error": "In our test of r²SCAN near 300 K on 44 crystals that are bonded in three dimensions, it lay typically 13% above single crystals' measured values and 50% above polycrystals', and one in ten was off by a factor of 2."}, "notes": ["Ba and Sr are ordered here on sites with like surroundings, over which a real sample may mix them at random. The conductivity is the ordered model's. Scattering by disorder is left out, so the disordered alloy's may be several times lower, above all where it mixes unlike masses.", "The conductivity is a mean over directions, for the perfect lattice as it is at 0 K, whether or not that survives to this temperature.", "The force constants were fitted to the forces in 76 randomly displaced supercells, with Born charges found by perturbation theory with r²SCAN.", "The strongest bonds set the cubic forces' share, which says little of a loosely held atom.", "The carriers' medians are weighted by the heat that each mode carries, and that of the free path needn't be the product of the other two. These medians follow whichever modes still carry the heat, so more scattering can raise them.", "Branches are counted from the lowest at each wavevector.", "The phonons' mesh has 810 wavevectors, and a listed mode's share of the heat is that of all its equivalent wavevectors together. The modes nearest Γ also stand for the longer waves that the mesh misses, so their shares, and those of the lowest frequencies, depend on the mesh.", "Tunnelling between branches is in the conductivity, and is left out of the shares of the heat and of the medians.", "Wavevectors q are in the reciprocal axes of the conventional cell.", "The remaining notes are on the crystal's structure and ground state.", "The gap of a halide in r²SCAN is typically 25 to 35% too narrow, by our tests."], "structure": {"origin_choice": 2, "cell": {"a": 6.012, "c": 11.922}, "sites": [["Ba", "4a", 0, 0.75, 0.125], ["Sr", "4b", 0, 0.25, 0.375], ["F", "16f", 0.2665, 0, 0]], "relaxed_in": "r²SCAN", "starting_structure": "a calculated one from the Alexandria database"}, "values": {"conductivity_W_per_m_K": 4.7, "conductivity_by_axis_W_per_m_K": {"a": 4.6, "b": 4.6, "c": 4.9}, "isotopically_pure_conductivity_W_per_m_K": 4.7, "conductivity_in_100_nm_grains_W_per_m_K": 3.2, "conductivity_by_axis_within_one_100_nm_grain_W_per_m_K": {"a": 3.1, "b": 3.1, "c": 3.4}, "frequency_below_which_heat_is_carried_in_100_nm_grains_cm-1": {"50%": 64, "90%": 204}, "percent_of_heat_by_the_lowest_three_branches_in_100_nm_grains": 64, "lattice_thermal_diffusivity_mm2_per_s": 2.2, "isochoric_heat_capacity_MJ_per_m3_K": 2.12, "heat_carriers": {"median_free_path_nm": 40, "median_speed_km_per_s": 2.4, "median_lifetime_ps": 12, "percent_of_heat_capacity_that_carries_half_the_heat": 0.88}, "frequency_below_which_heat_is_carried_cm-1": {"50%": 49, "90%": 180}, "percent_of_heat_by_frequency_cm-1": {"0 to 25": 13, "25 to 50": 37, "50 to 75": 20, "75 to 100": 9, "100 to 125": 4, "125 to 150": 3, "150 to 175": 2, "175 to 200": 3, "200 to 225": 4, "over 225": 4}, "percent_of_heat_by_branch": {"1": 21, "2": 25, "3": 29, "4": 1, "5": 3, "6": 2, "7 to 36": 18}, "modes_that_carry_the_most_heat": [{"branch": 3, "at": "q = (1/9, 0, 0)", "equivalent_wavevectors": 4, "frequency_cm-1": 30, "speed_km_per_s": 4.8, "lifetime_ps": 72, "percent_of_heat": 6.9}, {"branch": 2, "at": "q = (1/9, 0, 1/5)", "equivalent_wavevectors": 8, "frequency_cm-1": 21, "speed_km_per_s": 2.5, "lifetime_ps": 120, "percent_of_heat": 4.9}, {"branch": 3, "at": "q = (1/9, 0, 1/5)", "equivalent_wavevectors": 8, "frequency_cm-1": 39, "speed_km_per_s": 4.6, "lifetime_ps": 25, "percent_of_heat": 3.7}, {"branch": 3, "at": "q = (0, 0, 1/5)", "equivalent_wavevectors": 2, "frequency_cm-1": 26, "speed_km_per_s": 4.7, "lifetime_ps": 76, "percent_of_heat": 3.1}, {"branch": 2, "at": "q = (1/9, 1/9, 0)", "equivalent_wavevectors": 4, "frequency_cm-1": 22, "speed_km_per_s": 2.5, "lifetime_ps": 95, "percent_of_heat": 2.0}, {"branch": 3, "at": "q = (1/9, 1/9, 0)", "equivalent_wavevectors": 4, "frequency_cm-1": 41, "speed_km_per_s": 4.6, "lifetime_ps": 25, "percent_of_heat": 1.9}, {"branch": 2, "at": "q = (1/9, 1/9, 1/5)", "equivalent_wavevectors": 8, "frequency_cm-1": 26, "speed_km_per_s": 2.4, "lifetime_ps": 54, "percent_of_heat": 1.9}, {"branch": 1, "at": "q = (1/9, 1/9, 1/5)", "equivalent_wavevectors": 8, "frequency_cm-1": 26, "speed_km_per_s": 2.4, "lifetime_ps": 52, "percent_of_heat": 1.9}], "heat_capacity_weighted_anharmonic_linewidth_percent_of_frequency": 2.9, "cubic_forces_at_classical_thermal_displacements_percent_of_harmonic": 22, "four_phonon_percent_of_heat_carrying_phonons_scattering": 8, "tunnelling_percent_of_conductivity": 8}, "ground_state": {"method": "r²SCAN", "program": "dft", "energy_above_hull_meV_per_atom": 14, "magnetic_order": "none"}, "notes_on_the_results": {"notes": ["The conductivity would be 9% higher without four-phonon scattering, and unchanged in the relaxation-time approximation.", "Our own correction for the longest sound waves, which phono3py's mesh samples poorly, gives 12% of the conductivity.", "The grains' walls are taken to scatter every phonon. The conductivity in grains includes 0.39 W/(m K) of tunnelling, which was calculated again with the walls' scattering added to the modes' widths. The values by axis within one grain include tunnelling.", "Tunnelling isn't calculated again for the mean values without four-phonon scattering and with one isotope of each element, but is held at 0.39 W/(m K).", "By the fitted force constants, the lowest optical mode at Γ is 105 cm⁻¹, moving the atoms mostly perpendicular to c, with 78% of its kinetic energy on Ba and 18% on Sr; and the lowest mode of the waves that double the cell, at the zone-boundary point q = (0, 0, 1), is 66 cm⁻¹, moving the atoms mostly perpendicular to c, with 62% of its kinetic energy on Ba, 20% on F and 19% on Sr. A mode can be low because its atoms are heavy, so these shares needn't show which atom is held most loosely.", "A separate calculation of its harmonic spectrum, by frozen waves, found no imaginary mode at its own wavevectors."]}, "run_times": {"this_property": ["Drawing of randomly displaced supercells: 1 s on 4 vCPUs (AMD EPYC).", "r²SCAN single point, 56 runs: from 4 s (60 atoms, 4 k-points) to 15 s (60 atoms, 9 k-points) on 16 vCPUs (AMD EPYC), summing to 8.0 min.", "r²SCAN single point, 24 runs: from 11 s (36 atoms, 4 k-points) to 19 s (36 atoms, 2×2×2 k-mesh) on 4 vCPUs (AMD EPYC), summing to 6.0 min.", "r²SCAN DFPT permittivity and Born charges with their ground state (12 atoms, 75 k-points, further k-points of its own for the field's response): 10 s on 16 vCPUs (AMD EPYC).", "phono3py and FourPhonon, phonon Boltzmann transport with three-phonon scattering and randomly sampled four-phonon processes, after a fit of force constants to given forces (12 atoms, 810 three-phonon q-points): 3.0 min on 16 vCPUs (AMD EPYC).", "Together these used 3.4 vCPU-hours."]}}